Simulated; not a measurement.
{"material": "Si₀.₂₈₁₂₅Ge₀.₇₁₈₇₅/Si on Si₀.₂₅Ge₀.₇₅(001)", "family": "junctions of silicon, germanium and tin", "design": {"substrate": "Si0.25Ge0.75", "face": "001", "first": "Si0.28125Ge0.71875", "second": "Si"}, "junction": "Si₀.₂₈₁₂₅Ge₀.₇₁₈₇₅/Si on Si₀.₂₅Ge₀.₇₅(001)", "substrate": "Si0.25Ge0.75", "face": "001", "method": "VASP. Each layer is strained to the substrate's lattice and relaxed in r²SCAN+rVV10. Its band edges are HSE06's, plus the shift that spin–orbit coupling gives the valence edge in r²SCAN. A superlattice of the two, relaxed in r²SCAN, lines them up. An alloy's conduction edge is the centre of its lowest unfolded valley. Its valence edge comes from the centre of its cell's three top levels, split again by the standard three-band formula, with its parents' calculated splitting under this strain and the cell's own strength of spin–orbit coupling.", "check_against_measurements": {"summary": "Against 19 measured junctions on (001), the barrier for holes missed by 0.10 eV on average, which passed narrowly. Most were measured by only one laboratory each, 17 have pure silicon as one side, and only three differ in tin, by up to 10%. The four barriers for electrons all join silicon to alloys with at most 35% germanium, so those in germanium-rich or tin alloys are unchecked, as are junctions of germanium with its tin alloys, the (110) face and the gaps.", "properties": {"barrier for holes": {"bar": "met", "least_change_taken_as_resolved": "0.2 eV"}, "barrier for electrons": {"bar": "missed, with only four measured junctions against the six needed, though those were 0.05 eV off on average", "least_change_taken_as_resolved": "0.2 eV"}}}, "limits": "The atoms are at rest and the interfaces abrupt. Each layer is taken as coherent and uniform, whether or not it could be grown so. This method's gaps are mostly too small, by up to about 0.3 eV in cubic III–V compounds, 0.5 in cubic II–VI ones and 0.9 in ZnO, so it can close a narrow gap that is really open. Against the centre of the top levels in cells of 256 atoms, in r²SCAN without spin–orbit coupling, an alloy's valence edge was mostly within 0.04 eV, but up to 0.12 too low in alloys of very unlike anions, whose highest, partly localised level lay up to 0.18 above it. The small cell also mixes the valleys, so the conduction edge can lie 0.3 eV above the cell's lowest level, and is then uncertain by about 0.1.", "definition": "A barrier is the step in energy that a carrier meets in passing from the first layer into the second, as the mean of the superlattice's two interfaces. For electrons it is the second layer's conduction edge less the first's, and for holes the first layer's valence edge less the second's.", "barriers_eV": {"HSE06": {"electrons": -0.664, "holes": 0.306}, "HSE06 with spin–orbit coupling": {"electrons": -0.664, "holes": 0.375}}, "alignment_as_calculated": "of type II, with electrons in the second layer and holes in the first, whose edges lie 0.25 eV apart", "first_layer": {"material": "Si0.28125Ge0.71875", "cell": "one special quasirandom structure of 32 atoms", "unstrained_a_by_Vegards_law_A": 5.589, "mean_strain_in_plane_percent": 0.13, "strain_along_growth_axis_percent": -0.29, "mean_tensile_stress_in_plane_GPa": 0.4, "mean_bond_lengths_A": {"Ge–Ge": 2.442, "Si–Ge": 2.402, "Si–Si": 2.368}, "band_gap_eV": {"HSE06": 0.987, "HSE06 with spin–orbit coupling": 0.917}, "HSE06_valleys_above_conduction_edge_eV": {"Δ": [0.07, 0.06, 0.0], "X": [0.2, 0.16, 0.09], "L": [0.17, 0.17, 0.14, 0.16], "Γ": [0.79]}, "splitting_of_top_two_valence_bands_from_its_parents_under_this_strain_eV": 0.011, "small_cells_own_highest_level_above_the_valence_edge_eV": 0.002, "structure_before_relaxing": {"cell_A": [[7.914, 0.0, 0.0], [0.0, 7.914, 0.0], [0.0, 0.0, 11.165]], "symbols": ["Si", "Si", "Si", "Ge", "Ge", "Si", "Ge", "Ge", "Ge", "Ge", "Ge", "Si", "Ge", "Ge", "Ge", "Si", "Ge", "Si", "Ge", "Ge", "Ge", "Ge", "Ge", "Ge", "Si", "Ge", "Ge", "Ge", "Ge", "Ge", "Ge", "Si"], "positions_A": [[0.0, 0.0, 0.698], [1.978, 0.0, 2.093], [1.978, 1.978, 3.489], [0.0, 1.978, 4.885], [0.0, 0.0, 6.28], [1.978, 0.0, 7.676], [1.978, 1.978, 9.071], [0.0, 1.978, 10.467], [0.0, 3.957, 0.698], [1.978, 3.957, 2.093], [1.978, 5.935, 3.489], [0.0, 5.935, 4.885], [0.0, 3.957, 6.28], [1.978, 3.957, 7.676], [1.978, 5.935, 9.071], [0.0, 5.935, 10.467], [3.957, 0.0, 0.698], [5.935, 0.0, 2.093], [5.935, 1.978, 3.489], [3.957, 1.978, 4.885], [3.957, 0.0, 6.28], [5.935, 0.0, 7.676], [5.935, 1.978, 9.071], [3.957, 1.978, 10.467], [3.957, 3.957, 0.698], [5.935, 3.957, 2.093], [5.935, 5.935, 3.489], [3.957, 5.935, 4.885], [3.957, 3.957, 6.28], [5.935, 3.957, 7.676], [5.935, 5.935, 9.071], [3.957, 5.935, 10.467]]}, "structure_after_relaxing": {"cell_A": [[7.914, 0.0, 0.0], [0.0, 7.914, 0.0], [0.0, 0.0, 11.145]], "symbols": ["Si", "Si", "Si", "Ge", "Ge", "Si", "Ge", "Ge", "Ge", "Ge", "Ge", "Si", "Ge", "Ge", "Ge", "Si", "Ge", "Si", "Ge", "Ge", "Ge", "Ge", "Ge", "Ge", "Si", "Ge", "Ge", "Ge", "Ge", "Ge", "Ge", "Si"], "positions_A": [[0.004, -0.022, 0.724], [1.951, 0.013, 2.084], [1.977, 1.952, 3.439], [0.03, 1.969, 4.843], [0.031, -0.029, 6.27], [1.979, -0.013, 7.675], [1.974, 1.949, 9.043], [0.004, 1.942, 10.475], [0.009, 3.98, 0.674], [2.001, 3.941, 2.084], [1.952, 5.961, 3.471], [0.005, 5.942, 4.864], [0.004, 3.984, 6.234], [1.969, 3.97, 7.673], [1.979, 5.967, 9.096], [0.009, 5.971, 10.481], [3.953, -0.026, 0.73], [5.963, -0.01, 2.064], [5.936, 1.948, 3.443], [3.927, 1.96, 4.843], [3.927, -0.002, 6.293], [5.936, -0.009, 7.669], [5.94, 1.974, 9.066], [3.952, 1.995, 10.474], [3.948, 3.984, 0.682], [5.914, 3.97, 2.062], [5.963, 5.968, 3.478], [3.953, 5.952, 4.864], [3.952, 3.957, 6.257], [5.944, 3.966, 7.668], [5.935, 5.94, 9.119], [3.948, 5.923, 10.481]]}}, "second_layer": {"material": "Si", "cell": "four atoms", "unstrained_a_by_Vegards_law_A": 5.432, "mean_strain_in_plane_percent": 3.02, "strain_along_growth_axis_percent": -2.31, "mean_tensile_stress_in_plane_GPa": 5.1, "mean_bond_lengths_A": {"Si–Si": 2.382}, "band_gap_eV": {"HSE06": 0.628, "HSE06 with spin–orbit coupling": 0.627}, "HSE06_valleys_above_conduction_edge_eV": {"Δ": [0.49, 0.49, -0.0], "X": [0.63, 0.63, 0.2], "L": [1.12, 1.12, 1.12, 1.12], "Γ": [2.3]}, "r2SCAN_splitting_of_top_two_valence_bands_eV": 0.356, "structure_before_relaxing": {"cell_A": [[3.957, 0.0, 0.0], [0.0, 3.957, 0.0], [0.0, 0.0, 5.282]], "symbols": ["Si", "Si", "Si", "Si"], "positions_A": [[0.0, 0.0, 0.66], [1.978, 0.0, 1.981], [1.978, 1.978, 3.301], [0.0, 1.978, 4.622]]}, "structure_after_relaxing": {"cell_A": [[3.957, 0.0, 0.0], [0.0, 3.957, 0.0], [0.0, 0.0, 5.306]], "symbols": ["Si", "Si", "Si", "Si"], "positions_A": [[-0.0, 0.0, 0.663], [1.978, -0.0, 1.99], [1.978, 1.978, 3.316], [0.0, 1.978, 4.643]]}}, "superlattice_before_relaxing": {"cell_A": [[7.914, 0.0, 0.0], [0.0, 7.914, 0.0], [0.0, 0.0, 32.637]], "symbols": ["Si", "Si", "Si", "Ge", "Ge", "Si", "Ge", "Ge", "Ge", "Ge", "Ge", "Si", "Ge", "Ge", "Ge", "Si", "Ge", "Si", "Ge", "Ge", "Ge", "Ge", "Ge", "Ge", "Si", "Ge", "Ge", "Ge", "Ge", "Ge", "Ge", "Si", "Si", "Si", "Si", "Ge", "Ge", "Ge", "Ge", "Si", "Ge", "Si", "Ge", "Ge", "Si", "Ge", "Ge", "Ge", "Si", "Si", "Si", "Si", "Si", "Si", "Si", "Si", "Si", "Si", "Si", "Si", "Si", "Si", "Si", "Si", "Si", "Si", "Si", "Si", "Si", "Si", "Si", "Si", "Si", "Si", "Si", "Si", "Si", "Si", "Si", "Si", "Si", "Si", "Si", "Si", "Si", "Si", "Si", "Si", "Si", "Si", "Si", "Si", "Si", "Si", "Si", "Si"], "positions_A": [[0.004, 7.892, 0.724], [1.951, 0.013, 2.084], [1.977, 1.952, 3.439], [0.03, 1.969, 4.843], [0.031, 7.885, 6.27], [1.979, 7.901, 7.675], [1.974, 1.949, 9.043], [0.004, 1.942, 10.475], [0.009, 3.98, 0.674], [2.001, 3.941, 2.084], [1.952, 5.961, 3.471], [0.005, 5.942, 4.864], [0.004, 3.984, 6.234], [1.969, 3.97, 7.673], [1.979, 5.967, 9.096], [0.009, 5.971, 10.481], [3.953, 7.888, 0.73], [5.963, 7.903, 2.064], [5.936, 1.948, 3.443], [3.927, 1.96, 4.843], [3.927, 7.912, 6.293], [5.936, 7.904, 7.669], [5.94, 1.974, 9.066], [3.952, 1.995, 10.474], [3.948, 3.984, 0.682], [5.914, 3.97, 2.062], [5.963, 5.968, 3.478], [3.953, 5.952, 4.864], [3.952, 3.957, 6.257], [5.944, 3.966, 7.668], [5.935, 5.94, 9.119], [3.948, 5.923, 10.481], [0.004, 7.892, 11.869], [1.951, 0.013, 13.229], [1.977, 1.952, 14.585], [0.03, 1.969, 15.988], [0.009, 3.98, 11.819], [2.001, 3.941, 13.229], [1.952, 5.961, 14.616], [0.005, 5.942, 16.009], [3.953, 7.888, 11.875], [5.963, 7.903, 13.209], [5.936, 1.948, 14.589], [3.927, 1.96, 15.988], [3.948, 3.984, 11.827], [5.914, 3.97, 13.207], [5.963, 5.968, 14.623], [3.953, 5.952, 16.009], [0.0, 0.0, 17.381], [1.978, 0.0, 18.708], [1.978, 1.978, 20.034], [0.0, 1.978, 21.361], [0.0, 0.0, 22.687], [1.978, 0.0, 24.014], [1.978, 1.978, 25.34], [0.0, 1.978, 26.667], [0.0, 0.0, 27.994], [1.978, 0.0, 29.32], [1.978, 1.978, 30.647], [0.0, 1.978, 31.973], [0.0, 3.957, 17.381], [1.978, 3.957, 18.708], [1.978, 5.935, 20.034], [0.0, 5.935, 21.361], [0.0, 3.957, 22.687], [1.978, 3.957, 24.014], [1.978, 5.935, 25.34], [0.0, 5.935, 26.667], [0.0, 3.957, 27.994], [1.978, 3.957, 29.32], [1.978, 5.935, 30.647], [0.0, 5.935, 31.973], [3.957, 0.0, 17.381], [5.935, 0.0, 18.708], [5.935, 1.978, 20.034], [3.957, 1.978, 21.361], [3.957, 0.0, 22.687], [5.935, 0.0, 24.014], [5.935, 1.978, 25.34], [3.957, 1.978, 26.667], [3.957, 0.0, 27.994], [5.935, 0.0, 29.32], [5.935, 1.978, 30.647], [3.957, 1.978, 31.973], [3.957, 3.957, 17.381], [5.935, 3.957, 18.708], [5.935, 5.935, 20.034], [3.957, 5.935, 21.361], [3.957, 3.957, 22.687], [5.935, 3.957, 24.014], [5.935, 5.935, 25.34], [3.957, 5.935, 26.667], [3.957, 3.957, 27.994], [5.935, 3.957, 29.32], [5.935, 5.935, 30.647], [3.957, 5.935, 31.973]]}, "superlattice_after_relaxing": {"cell_A": [[7.914, 0.0, 0.0], [0.0, 7.914, 0.0], [0.0, 0.0, 32.637]], "symbols": ["Si", "Si", "Si", "Ge", "Ge", "Si", "Ge", "Ge", "Ge", "Ge", "Ge", "Si", "Ge", "Ge", "Ge", "Si", "Ge", "Si", "Ge", "Ge", "Ge", "Ge", "Ge", "Ge", "Si", "Ge", "Ge", "Ge", "Ge", "Ge", "Ge", "Si", "Si", "Si", "Si", "Ge", "Ge", "Ge", "Ge", "Si", "Ge", "Si", "Ge", "Ge", "Si", "Ge", "Ge", "Ge", "Si", "Si", "Si", "Si", "Si", "Si", "Si", "Si", "Si", "Si", "Si", "Si", "Si", "Si", "Si", "Si", "Si", "Si", "Si", "Si", "Si", "Si", "Si", "Si", "Si", "Si", "Si", "Si", "Si", "Si", "Si", "Si", "Si", "Si", "Si", "Si", "Si", "Si", "Si", "Si", "Si", "Si", "Si", "Si", "Si", "Si", "Si", "Si"], "positions_A": [[0.004, 7.921, 0.699], [1.949, 0.024, 2.067], [1.977, 1.951, 3.434], [0.031, 1.968, 4.84], [0.032, 7.883, 6.266], [1.978, 7.899, 7.675], [1.974, 1.948, 9.045], [0.006, 1.941, 10.486], [0.003, 3.951, 0.654], [2.0, 3.931, 2.066], [1.949, 5.962, 3.447], [0.006, 5.945, 4.85], [0.005, 3.987, 6.228], [1.969, 3.973, 7.673], [1.979, 5.969, 9.102], [0.01, 5.974, 10.491], [3.952, 7.914, 0.71], [5.965, 7.912, 2.046], [5.936, 1.945, 3.441], [3.925, 1.96, 4.839], [3.925, 7.91, 6.289], [5.936, 7.902, 7.67], [5.941, 1.975, 9.071], [3.951, 1.994, 10.483], [3.954, 3.957, 0.668], [5.914, 3.961, 2.055], [5.965, 5.971, 3.457], [3.952, 5.953, 4.848], [3.953, 3.96, 6.252], [5.945, 3.969, 7.669], [5.936, 5.941, 9.128], [3.947, 5.925, 10.491], [0.005, 7.89, 11.883], [1.95, 0.012, 13.247], [1.978, 1.951, 14.598], [0.027, 1.976, 16.002], [0.013, 3.983, 11.83], [2.003, 3.944, 13.247], [1.952, 5.964, 14.643], [0.0, 5.937, 16.04], [3.953, 7.886, 11.889], [5.964, 7.901, 13.224], [5.936, 1.954, 14.592], [3.93, 1.963, 16.004], [3.945, 3.986, 11.835], [5.912, 3.973, 13.211], [5.962, 5.963, 14.638], [3.957, 5.95, 16.044], [0.004, -0.019, 17.375], [1.972, -0.002, 18.716], [1.972, 1.981, 20.033], [-0.0, 1.981, 21.364], [-0.001, -0.001, 22.686], [1.979, -0.001, 24.011], [1.979, 1.979, 25.339], [-0.001, 1.978, 26.666], [-0.0, -0.001, 27.994], [1.985, -0.0, 29.312], [1.981, 1.973, 30.644], [-0.001, 1.945, 31.96], [0.004, 3.974, 17.367], [1.976, 3.959, 18.703], [1.978, 5.932, 20.037], [-0.002, 5.932, 21.359], [-0.001, 3.957, 22.689], [1.979, 3.957, 24.012], [1.979, 5.934, 25.338], [-0.0, 5.936, 26.666], [-0.001, 3.957, 27.992], [1.974, 3.957, 29.323], [1.979, 5.941, 30.644], [0.005, 5.969, 31.972], [3.953, 0.007, 17.409], [5.942, 0.004, 18.707], [5.941, 1.981, 20.032], [3.957, 1.979, 21.354], [3.958, 0.0, 22.682], [5.934, -0.0, 24.013], [5.935, 1.979, 25.339], [3.957, 1.981, 26.666], [3.957, -0.001, 27.983], [5.929, -0.002, 29.315], [5.933, 1.972, 30.643], [3.958, 1.995, 31.973], [3.953, 3.949, 17.379], [5.938, 3.953, 18.693], [5.935, 5.932, 20.026], [3.959, 5.934, 21.358], [3.958, 3.956, 22.685], [5.935, 3.956, 24.013], [5.935, 5.934, 25.339], [3.957, 5.932, 26.665], [3.957, 3.958, 28.0], [5.94, 3.959, 29.326], [5.935, 5.941, 30.653], [3.951, 5.919, 31.974]]}, "run_times": ["r²SCAN+rVV10 relaxation of a strained layer in VASP, 2 runs (4 to 32 atoms): 34 to 1,585 s each on 16 vCPUs (AMD EPYC, Intel Xeon).", "r²SCAN and HSE06 levels of a strained layer in VASP, 2 runs (4 to 32 atoms): 13 to 3,224 s each on 16 vCPUs (AMD EPYC).", "r²SCAN levels of a strained layer, without and with spin–orbit coupling, in VASP, 2 runs (4 to 32 atoms): 20 to 714 s each on 16 vCPUs (AMD EPYC, Intel Xeon).", "r²SCAN relaxation of the superlattice in VASP (96 atoms): 2,286 s on 60 vCPUs (AMD EPYC)."]}